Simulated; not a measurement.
{"formula": "Fe8SiO12", "space_group": "P2_1/m", "property": "Bader charges", "method": {"name": "r²SCAN+U (U = 2.5 eV on Fe), with Bader's analysis of the density", "program": "our DFT code", "known_error": "In our tests on over 100 crystals, our DFT code's and VASP's mean charges of an element differed by 0.01 e in the median, and by about 0.3 e at most, in perchlorates, where our DFT code's match a calculation with all the electrons."}, "notes": ["Sites are numbered by element in the order of the structure's list, and are given only where an element's atoms differ by 0.05 e or more.", "A Bader charge is not an oxidation state: in a salt it's usually smaller, and in an alloy it also counts how the atoms share the space.", "Our own script averages the atoms' charges, and gives any maximum of the density on a bond between two like atoms of a non-metal or metalloid to those atoms.", "The remaining notes are on the crystal's structure and ground state.", "In our tests on oxides, the gap in r²SCAN with a U missed measured ones by 0.5 eV on average, and was about as often too wide as too narrow.", "r²SCAN+U can choose the wrong magnetic order, or give one to a crystal that really has none."], "structure": {"cell": {"a": 8.355, "b": 5.915, "c": 8.999, "beta": 90.26}, "sites": [["Fe", "2a", 0, 0, 0], ["Fe", "2e", 0.1371, 0.25, 0.6783], ["Fe", "2e", 0.3817, 0.25, 0.9898], ["Fe", "2e", 0.7523, 0.25, 0.8363], ["Fe", "2e", 0.7545, 0.25, 0.1625], ["Fe", "2e", 0.7832, 0.25, 0.4985], ["Fe", "4f", 0.4949, 0.0166, 0.3352], ["Si", "2e", 0.1314, 0.25, 0.3295], ["O", "2e", 0.0074, 0.25, 0.1863], ["O", "2e", 0.0273, 0.25, 0.4852], ["O", "2e", 0.5081, 0.25, 0.1667], ["O", "2e", 0.5124, 0.25, 0.8187], ["O", "2e", 0.5291, 0.25, 0.5077], ["O", "2e", 0.9962, 0.25, 0.8406], ["O", "4f", 0.2444, 0.0226, 0.3314], ["O", "4f", 0.2487, 0.5068, 0.9891], ["O", "4f", 0.2618, 0.5119, 0.6744]], "relaxed_in": "r²SCAN+U (U = 2.5 eV on Fe)", "starting_structure": "a calculated one from the Materials Project"}, "values": {"mean_charges_e": {"Fe": 1.68, "Si": 3.3, "O": -1.39}, "charges_of_unlike_sites_e": {"Fe1": 1.5, "Fe2": 1.82, "Fe3": 1.81, "Fe4": 1.49, "Fe5": 1.88, "Fe6": 1.5, "Fe7": 1.71, "O1": -1.56, "O2": -1.53, "O3": -1.29, "O4": -1.31, "O5": -1.37, "O6": -1.33, "O7": -1.57, "O8": -1.3, "O9": -1.29}, "mean_basin_volumes_Å3": {"Fe": 8.7, "Si": 2.9, "O": 12.5}}, "ground_state": {"method": "r²SCAN+U", "program": "our DFT code", "energy_above_hull_meV_per_atom": 8, "magnetic_order": "antiferromagnetic"}, "run_times": {"this_property": ["Our DFT code, r²SCAN+U single point with Bader charges (84 atoms, 60 k-points, spin-polarised): 19 min on 16 vCPUs (Intel Xeon)."]}}